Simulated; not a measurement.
{"formula": "Zr4CoAu", "space_group": "P4/mmm", "property": "orbital make-up of the electronic states", "method": {"name": "r²SCAN, with Löwdin's projections of the states", "program": "our DFT code", "known_error": "In our tests on 61 crystals, our DFT code and VASP agreed within 0.05 eV on a centre and 1 point on a share nine times in ten, but another choice of orbitals often changes a share by 10 to 60% of itself, and typically moves a centre by 0.1 eV, or by 0.3 for an early metal's d and 0.7 for a metal's p."}, "notes": ["Our DFT code projects the states on free atoms' orbitals, made orthogonal by Löwdin's method, and our own script averages over energy, so counts and shares are approximate.", "A shell's centre is the mean energy of the middle 80% of its filled states, over all its element's atoms, and its marks are the means around their 10% and 90% points. Its count includes its share of the bonds, so a formally empty shell has one too.", "Energies are from the Fermi level, and states are counted down to −12 eV, or −17 for Zr 4d. A shell may have gaps between its marks, so its centre is a mean and needn't be a level. Weight in a distant band can pull a mark far out, and the centre too.", "Densities of states are of both spins, and are converged to about 5%, except beside narrow peaks and in dips. Those at the Fermi level are averaged over about 0.1 eV, so beside a steep edge they take in its tail.", "The rest of the states lies in shells that aren't named, such as most elements' outer s, or in no orbital, as between the atoms. Most metals' empty p shells aren't projected on, so their neighbours' counts and shares take in part of that weight.", "These states are calculated without spin–orbit coupling, which would split Au 5d.", "The remaining notes are on the crystal's structure and ground state.", "r²SCAN puts the magnetic metals Cr, Fe and Co too low in energy beside many of their compounds, so one that has been made can seem unstable, most of all where that element is among its competing phases.", "r²SCAN can give a metal moments that are too large, or that the real one lacks, and can choose the wrong order."], "caution": "The crystal's structure or ground state is in some doubt; see the notes after the results.", "values": {"filled_shells": {"Zr 4d": {"electrons_per_atom": 3.1, "centre_eV": -1.54, "lower_mark_eV": -4.1, "upper_mark_eV": -0.4}, "Co 3d": {"electrons_per_atom": 7.8, "centre_eV": -2.27, "lower_mark_eV": -3.5, "upper_mark_eV": -1.1}, "Au 5d": {"electrons_per_atom": 9.6, "centre_eV": -5.22, "lower_mark_eV": -5.9, "upper_mark_eV": -3.8}}, "states_at_the_fermi_level_per_eV_per_atom": 0.49, "mean_states_per_eV_per_atom_in_ranges_from_the_fermi_level": {"−1.5 to 0 eV": 1.1, "−0.3 to 0 eV": 0.74, "0 to 0.3 eV": 0.45, "0 to 1.5 eV": 0.8}, "shares_at_the_fermi_level_percent": {"Zr 4d": 64, "Co 3d": 10, "Au 5d": 2, "the rest": 25}, "states_at_the_fermi_level_per_eV_per_atom_of_its_element": {"Zr 4d": 0.47, "Co 3d": 0.29, "Au 5d": 0.046}}, "structure": {"cell": {"a": 3.235, "c": 11.4}, "sites": [["Zr", "2g", 0, 0, 0.3311], ["Zr", "2h", 0.5, 0.5, 0.142], ["Co", "1a", 0, 0, 0], ["Au", "1d", 0.5, 0.5, 0.5]], "relaxed_in": "r²SCAN", "starting_structure": "a guess, made by putting other elements into a structure that a learned potential had relaxed, and scaling its cell"}, "ground_state": {"method": "r²SCAN", "program": "our DFT code", "energy_above_hull_meV_per_atom": 31, "magnetic_order": "antiferromagnetic", "kind_of_order_is_decided_in_this_method": false}, "notes_on_the_results": {"notes": ["Within 1.5 eV of the Fermi level the density of states, per eV and atom and averaged over about 0.1 eV, is highest (1.57) at −0.65 eV. It stays above half of that from −2.88 to −0.18 eV, which reaches beyond those 1.5 eV. Within 1.5 eV of the Fermi level it is lowest (0.42) at +0.10 eV.", "The remaining notes are on the crystal's structure and ground state.", "The magnetic order is undecided, since the lowest states are too close to rank with confidence."]}, "run_times": {"this_property": ["Our DFT code, r²SCAN single point with density of states (12 atoms, 363 k-points, 1,200-point k-mesh for the density of states, spin-polarised): 62 s on 16 vCPUs (Intel Xeon)."]}}